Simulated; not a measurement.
{"defect": "Si in place of C (an antisite)", "place": "5.6 Å into the 4H-SiC from interface 2, 4H-SiC(1-100) under SiO₂", "stack": "SiO₂ on 4H-SiC(1-100)", "series": ["Si on the C site of 4H-SiC in a stack of SiO₂ on 4H-SiC(1-100), by its depth at interface 2, 4H-SiC(1-100) under SiO₂"], "model": "The clean cell has 265 atoms and is 12.3 × 10.1 Å in the plane. It repeats 13 Å of 4H-SiC and 12 Å of amorphous SiO₂, with no vacuum. In the plane the 4H-SiC has r²SCAN's lattice constant (a = 3.078 Å). The film is one small, fully bonded network of about 2.2 g/cm³, which stands in for the glass. Interface 1 has seven Si–O, four C–Si and three C–O bonds to the film. Interface 2 has seven Si–O, five C–Si and two C–O bonds to the film. The cell is one of 48 networks that were annealed by switching bonds under a model of springs, with four H atoms on chosen sorts of site. The learned potential PET-MAD relaxed the lowest, and r²SCAN chose among eight for a low energy, a clean gap, a small field in the channel and a usual density. The cell was aged until 47 anneals and pushes with PET-MAD proposed nothing that r²SCAN put 0.01 eV lower. r²SCAN then relaxed its atoms and its period. A real interface has many local structures, and this is only one.", "method": "Plane-wave PAW DFT in our DFT code, with waves that fade out about a cutoff of 510 eV and end at 561, the one k-point (¼, ¼, ¼) and 0.01 eV of Gaussian smearing. The meta-GGA r²SCAN and the screened hybrid HSE06 each relaxed all the atoms, at a fixed lattice. The learned potential PET-MAD, which knows no charge, relaxed 50 starts near this site and proposed 8 forms. Rough neutral single points, and then the relaxed states' orbitals, suggested which charges could be stable with the Fermi level between about -0.2 and 3.4 eV on HSE06's scale below. No charge past ±4 was tried, nor past ±2 in a cell that differs from the clean one only by an O atom or an added H. r²SCAN relaxed the likeliest forms, and some that were built by rule, with the charge +4, +3, +2, +1 or 0. In each charge that it held, it also relaxed any new form among the lowest two that another learned potential found from those forms and 32 or more distortions. That search had two rounds, whose starts and forms are counted together, repeats included. The second had more and other distortions, and handed up to twice as many forms to r²SCAN. HSE06 relaxed the lowest of them and further starts, with the charge +2, +1 or 0. Each charge's lowest state was then solved again, in every functional, with a free spin and a search for lower electronic states. A charge counts only if it stays at the defect. Its periodic images are removed by this study's own solution of Komsa and Pasquarello's model, with a Gaussian charge and a fitted dipole between layers of calculated permittivity, lined up at the far atoms. As a check, HSE06 relaxed each state again in a cell of twice the area, without that search. A layer's band edges are calculated apart, in the same functional on a k-mesh, and lined up by the potential at its inner atoms. They are the bulk material's, and lack a thin layer's confinement, though a monolayer's are those of the lone sheet. A crystal's have r²SCAN's shift from spin–orbit coupling, which nothing else has, and a glass's lie in the tails of its bands. No energy has vibrations or temperature.", "known_errors": "Against 10 measured levels of dangling bonds at Si and SiC under SiO₂, HSE06 was 0.58 eV off on average (28% of the gap). That failed our check, as it did no better between like cases than predicting no change. On Si its +1/0 levels were on average 0.31 eV too low (28%), and its 0/−1 levels 0.13 eV too high (12%). On SiC those of a C adatom over a second-layer C, which may not be the measured centre, were 2.01 eV too high (62%). On the hollow site, which was tried afterwards, its +1/0 level was 0.43 eV too low (13%), and its 0/−1 level 0.92 eV too high (28%). Against 46 measured levels of main-group defects in bulk crystals, placed in the middle of such stacks' channels, HSE06 gave a value for 43, and was 0.13 eV off on average (7% of the gap). That missed our marks, but beat predicting no change between like cases. Against 24 measured levels of transition metals placed likewise, HSE06 was 0.18 eV off on average (13% of the gap). That passed our check. Against 9 measured levels in insulators, which are less surely assigned, HSE06 gave a value for 7, and was 0.54 eV off on average (8% of the insulator's calculated gap), mostly too low. That missed our marks, but beat predicting no change between like cases. Against 36 measured valence offsets at insulators, HSE06 was 0.73 eV off on average (36% of their size), mostly too low. That missed our marks, but beat predicting no change between like cases. HSE06's isotropic hyperfine couplings were a median of 22% from 9 measured ones. That missed our marks, but beat predicting no change between like cases. A 4×4 k-mesh moved r²SCAN's formation energies of seven defects by up to 0.03 eV (about 1%) in a stack on Si that is 12 Å wide, and a Si vacancy's by 0.18 eV (about 5%) in one of 11 Å. The search for forms had one round unless the method says two, and it can miss a lower one, above all in a glass. After one round, a harder search put some charge over 0.1 eV lower in r²SCAN in 18 of 70 random defects, by 0.55 eV on average (19% of those formation energies) and up to 1.3. After two, a third round did so in 8 of 50 others, by 0.47 eV on average (23% of those formation energies) and up to 1.0. A state with fewer than two unpaired electrons had our DFT code's light search for lower electronic states, and its standard one lowered none of 180 such states. In 139 defects, VASP's r²SCAN levels on the same structures differed by 0.02 eV on average (0.8% of the first layer's HSE06 gap).", "notes": ["At a level outside the gap of 4H-SiC, one of the two charges would in time give its carrier to those bands. It stays at the defect here, since this thin cell's gap is wider or its own atoms hold it."], "conventions": "Edges, levels and orbitals count from each functional's own valence edge of 4H-SiC, where that layer comes nearest to the defect. A formation energy has the Fermi level there, and exchanges atoms with Si and graphite. A solid element has its r²SCAN structure, a dense k-mesh, and no spin unless it's Cr, Mn, Fe, Co or Ni. Atoms keep their numbers in the clean stack. The near atoms' places count from the defect's centre, with z across the layers. Each is at its periodic image nearest that, so a bond may cross the cell's edge. An IAO charge is an atom's charge in our DFT code's intrinsic atomic orbitals. A distortion includes any shift of whole layers against each other, which so small a cell can exaggerate.", "the_site_in_the_clean_stack_in_HSE06": {"atoms": [{"atom": "C71", "bonds_angstrom": ["Si 1.877", "Si 1.879", "Si 1.889", "Si 1.892"], "bond_angles_degrees": [109.0, 109.4, 109.4, 109.4, 109.6, 109.9], "iao_charge": -1.07}]}, "band_edges_eV": {"HSE06": {"4H-SiC": {"valence": 0.0, "conduction": 3.13}, "amorphous SiO₂": {"valence": -2.49, "conduction": 4.98}}, "HISS": {"4H-SiC": {"valence": 0.0, "conduction": 3.67}, "amorphous SiO₂": {"valence": -2.8, "conduction": 5.74}}, "TASK": {"4H-SiC": {"valence": 0.0, "conduction": 2.96}, "amorphous SiO₂": {"valence": -2.29, "conduction": 6.21}}, "r²SCAN": {"4H-SiC": {"valence": 0.0, "conduction": 2.6}, "amorphous SiO₂": {"valence": -2.07, "conduction": 4.3}}, "G₀W₀ from HSE06, in the bulk crystal, on HSE06's scale, with no like correction to the defect's levels": {"known_error": "G₀W₀'s edges aren't shown to be better than the hybrids'. It has no vertex terms or vibrations, its gap of Si is 1.41 eV, or 26% over the 1.12 measured at room temperature, and a start from r²SCAN made seven crystals' gaps 6 to 15% narrower.", "4H-SiC": {"valence": -0.68, "conduction": 3.01}}}, "lowest held charges as the Fermi level rises through the gap of 4H-SiC": {"HSE06": ["+1", "0"], "HISS": ["+1", "0"], "TASK": ["+1", "0"], "r²SCAN": ["+1", "0"]}, "charge_transition_levels": [{"charges": "+2/+1", "eV": {"HSE06": -0.2, "HISS": -0.14, "TASK": -0.35, "r²SCAN": -0.25}, "against 4H-SiC": {"under the valence edge": ["HSE06", "HISS", "TASK", "r²SCAN"]}, "in_HSE06": {"both_charges_can_be_the_lowest": true, "mass_weighted_distortion_angstrom_root_u": 1.3, "from the edges of 4H-SiC, eV": {"over_valence": -0.2, "under_conduction": 3.33}, "from the edges of amorphous SiO₂, eV": {"over_valence": 2.29, "under_conduction": 5.18}, "at the fixed atoms of charge +2": {"vertical_level_eV": 0.11, "relaxation_energy_eV": 0.31}, "eV in a cell of twice the area": -0.25}}, {"charges": "+1/0", "eV": {"HSE06": 0.34, "HISS": 0.5, "TASK": 0.13, "r²SCAN": 0.12}, "against 4H-SiC": {"in the gap": ["HSE06", "HISS", "TASK", "r²SCAN"]}, "in_HSE06": {"both_charges_can_be_the_lowest": true, "mass_weighted_distortion_angstrom_root_u": 1.0, "from the edges of 4H-SiC, eV": {"over_valence": 0.34, "under_conduction": 2.79}, "from the edges of amorphous SiO₂, eV": {"over_valence": 2.83, "under_conduction": 4.64}, "at the fixed atoms of charge +1": {"vertical_level_eV": 0.71, "relaxation_energy_eV": 0.37}, "at the fixed atoms of charge 0": {"vertical_level_eV": 0.05, "relaxation_energy_eV": 0.29}, "eV in a cell of twice the area": 0.32}}], "U = E(q+1) + E(q−1) − 2E(q), in eV, by q": {"+1": {"HSE06": 0.54, "HISS": 0.64, "TASK": 0.48, "r²SCAN": 0.37}}, "charge_states": [{"charge": "+2", "formation_energy_eV": {"HSE06": 4.08, "HISS": 4.01, "r²SCAN": 4.47}, "in_HSE06": {"net_spin_moment_mu_B": 0, "atoms": [{"atom": "Si266", "bonds_angstrom": {"Si69": 2.169, "Si86": 2.176, "Si50": 2.209, "Si85": 2.317}, "bond_angles_degrees": [102.1, 106.8, 108.7, 111.5, 112.5, 114.4], "iao_charge": 0.0}], "new_bonds_angstrom": {"Si50–Si266": 2.21, "Si69–Si266": 2.17, "Si85–Si266": 2.32, "Si86–Si266": 2.18}, "largest_move_of_a_host_atom_angstrom": {"within 5 Å": 0.36, "beyond": 0.08}, "localised_orbitals": [{"eV": 0.02, "spin": "both", "filling": 0.0, "share_on_the_near_atoms": 0.69, "largest_shares": {"Si266": 0.21, "Si85": 0.1, "C102": 0.08, "C40": 0.07}}], "included_correction_for_periodic_images_eV": 0.27, "near_atoms_angstrom": {"Si266": [0.07, -0.04, -0.02], "Si50": [-0.12, 0.76, -2.07], "Si69": [0.0, -2.21, 0.0], "Si86": [1.77, 0.75, 1.09], "Si85": [-1.84, 0.78, 1.01], "C40": [1.52, -0.02, -2.61], "C102": [-1.49, -0.02, 2.63], "C68": [-3.11, -0.01, -0.04], "C72": [3.13, -0.01, 0.05], "C52": [-0.02, 2.57, -1.78], "C87": [-1.55, 2.57, 0.89], "C83": [-1.59, -2.6, 0.9], "C48": [-0.05, -2.6, -1.83], "C88": [1.59, 2.58, 0.95], "C84": [1.58, -2.6, 0.93], "C104": [1.61, 0.0, 2.77], "C39": [-1.6, -0.01, -2.83]}}, "change of HSE06's formation energy in a cell of twice the area, eV": 0.05}, {"charge": "+1", "formation_energy_eV": {"HSE06": 3.89, "HISS": 3.87, "r²SCAN": 4.22}, "in_HSE06": {"net_spin_moment_mu_B": 1, "atoms": [{"atom": "Si266", "bonds_angstrom": {"Si69": 2.168, "Si50": 2.17, "Si86": 2.175, "Si85": 2.235}, "bond_angles_degrees": [106.7, 107.0, 108.9, 110.5, 110.9, 112.6], "iao_charge": -0.11}], "new_bonds_angstrom": {"Si50–Si266": 2.17, "Si69–Si266": 2.17, "Si85–Si266": 2.23, "Si86–Si266": 2.18}, "largest_move_of_a_host_atom_angstrom": {"within 5 Å": 0.32, "beyond": 0.07}, "hirshfeld_spins": {"Si266": 0.23, "Si85": 0.14, "C102": 0.06, "C68": 0.06}, "hyperfine_couplings_MHz": [{"atom": "Si266", "isotope": "Si-29", "isotropic": -5.2, "principal_values": [-103.2, 43.3, 44.4]}, {"atom": "Si85", "isotope": "Si-29", "isotropic": -5.8, "principal_values": [-56.9, 19.4, 20.1]}, {"atom": "C102", "isotope": "C-13", "isotropic": 14.6, "principal_values": [6.2, 6.5, 31.2]}, {"atom": "C68", "isotope": "C-13", "isotropic": 13.1, "principal_values": [5.1, 5.3, 28.9]}], "localised_orbitals": [{"eV": 0.55, "spin": "down", "filling": 0.0, "share_on_the_near_atoms": 0.74, "largest_shares": {"Si266": 0.24, "Si85": 0.14, "C102": 0.06, "C68": 0.06}}], "included_correction_for_periodic_images_eV": 0.07, "near_atoms_angstrom": {"Si266": [0.03, -0.02, -0.02], "Si50": [-0.06, 0.73, -2.05], "Si86": [1.75, 0.73, 1.08], "Si69": [-0.01, -2.19, 0.0], "Si85": [-1.79, 0.75, 1.03], "C40": [1.55, -0.01, -2.68], "C102": [-1.54, -0.01, 2.7], "C68": [-3.11, 0.0, -0.02], "C72": [3.12, -0.01, 0.04], "C52": [-0.01, 2.57, -1.79], "C87": [-1.56, 2.57, 0.91], "C84": [1.57, -2.6, 0.93], "C88": [1.58, 2.58, 0.95], "C48": [-0.04, -2.6, -1.83], "C83": [-1.59, -2.6, 0.9], "C104": [1.59, 0.0, 2.77], "C39": [-1.57, -0.01, -2.83]}}, "change of HSE06's formation energy in a cell of twice the area, eV": 0.0}, {"charge": "0", "formation_energy_eV": {"HSE06": 4.23, "HISS": 4.37, "r²SCAN": 4.35}, "in_HSE06": {"net_spin_moment_mu_B": 0, "atoms": [{"atom": "Si266", "bonds_angstrom": {"Si85": 2.144, "Si50": 2.15, "Si86": 2.153, "Si69": 2.163}, "bond_angles_degrees": [108.9, 109.1, 109.1, 109.6, 109.6, 110.6], "iao_charge": -0.26}], "new_bonds_angstrom": {"Si50–Si266": 2.15, "Si69–Si266": 2.16, "Si85–Si266": 2.14, "Si86–Si266": 2.15}, "largest_move_of_a_host_atom_angstrom": {"within 5 Å": 0.29, "beyond": 0.08}, "localised_orbitals": [{"eV": 0.2, "spin": "both", "filling": 1.0, "share_on_the_near_atoms": 0.64, "largest_shares": {"Si266": 0.18, "Si85": 0.1, "C68": 0.06, "C72": 0.05}}], "included_correction_for_periodic_images_eV": 0.0, "near_atoms_angstrom": {"Si266": [0.0, 0.0, 0.0], "Si85": [-1.75, 0.71, 1.02], "Si50": [-0.01, 0.7, -2.03], "Si86": [1.75, 0.71, 1.04], "Si69": [-0.01, -2.16, 0.0], "C52": [0.0, 2.56, -1.79], "C40": [1.58, -0.02, -2.72], "C68": [-3.14, 0.0, -0.01], "C72": [3.14, -0.01, 0.03], "C102": [-1.57, -0.01, 2.73], "C87": [-1.58, 2.57, 0.92], "C88": [1.58, 2.58, 0.95], "C84": [1.57, -2.6, 0.92], "C48": [-0.03, -2.6, -1.83], "C104": [1.58, 0.0, 2.76], "C83": [-1.59, -2.6, 0.91], "C39": [-1.56, -0.01, -2.82]}}, "change of HSE06's formation energy in a cell of twice the area, eV": -0.02}], "to_add_to_HSE06's_formation_energies_eV": {"with Si from 4H-SiC that is in equilibrium with the element C": 0.55, "with C from 4H-SiC that is in equilibrium with the element Si": -0.55}, "charges_tried_and_not_held": {"r²SCAN": {"+4": "a hole lay in the stack's own filled states, wholly or in part", "+3": "a hole lay in the stack's own filled states, wholly or in part"}}, "agreement_of_the_functionals": {"formation_energies_of_one_sign": "3 of 3"}, "run_times": ["r²SCAN relaxation in our DFT code (265 atoms): 40 s on 16 vCPUs (AMD EPYC).", "search of the defect's forms with the learned potential PET-MAD, 2 runs (265 atoms): 278 to 358 s each on 16 vCPUs (AMD EPYC).", "r²SCAN single point with a search for lower states in our DFT code (265 atoms): 95 s on 16 vCPUs (AMD EPYC).", "r²SCAN rough single points on the proposed forms in our DFT code (265 atoms): 71 s on 16 vCPUs (AMD EPYC).", "r²SCAN relaxation in our DFT code, 20 runs (265 atoms): 10 to 25 s each on one H100.", "relaxations with a learned potential, and not DFT, 6 runs (265 atoms): 6 to 13 s each on one shared H100.", "r²SCAN single point with a search for lower states in our DFT code, 3 runs (265 atoms): 10 to 23 s each on one H100.", "HSE06 relaxation in our DFT code (265 atoms): 244 s on 16 vCPUs (AMD EPYC).", "HSE06 single point with a search for lower states in our DFT code (265 atoms): 29 s on one H200.", "HSE06 relaxation in our DFT code, 7 runs (265 to 530 atoms): 12 to 55 s each on one H100.", "HSE06 single point with a search for lower states in our DFT code, 6 runs (265 atoms): 28 to 41 s each on one H100.", "HISS single point with a search for lower states in our DFT code, 4 runs (265 atoms): 44 to 95 s each on one H100.", "TASK single point with a search for lower states in our DFT code, 3 runs (265 atoms): 10 to 14 s each on one H100.", "TASK single point with a search for lower states in our DFT code (265 atoms): 78 s on 16 vCPUs (AMD EPYC)."]}